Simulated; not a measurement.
{"film": "amorphous SiOₓ with x = 1.75", "guest": "Al", "method": "Plane-wave PAW DFT in our DFT code, at Γ, in fixed periodic cells with one added atom of the guest. Many starts were proposed by a learned potential, and r²SCAN found every structure here, with a cutoff of 330 eV, coarse grids and a held total spin. Energies are single points at those structures, with a free spin and the program's search for lower electronic states, in r²SCAN, r²SCAN+rVV10 and PBEsol at 570 eV, and in HSE06 and DD-PBE0 at 510 eV. (The cutoffs are smooth, and the program's warnings quote their upper ends, 10% higher.) Another method may prefer another site, spin or path than r²SCAN's. DD-PBE0 is PBE0 with 1/ε∞ of exact exchange, here 0.43. A full shell with a wide gap was tested for a magnetic state only in r²SCAN. There is no spin–orbit coupling, and no thermal or zero-point term. A cell's highest filled and lowest empty Kohn–Sham levels are given where they lie at the guest, shifted for its images, which can put them outside the gap.", "cells": "The film is modelled by 5 periodic cells, with no surface, which were chosen from 12 for a low energy and a wide gap. Each was built from chosen groups, with no dangling bond, by Wooten, Winer and Weaire's bond switching on our own rough springs, at a chosen 2.2 g/cm³, so its chemistry is assumed, and a deposited film has more defects. The learned potential PET-MAD-S 1.6 then relaxed each, with or without a brief anneal, and kept whichever of 30 or more local disturbances lowered it, and r²SCAN+rVV10 relaxed it to zero stress. This record uses 2 of them.", "check_against_measurements": "We found no measured energy of solution or charge level to check these against. Ten ions' bonds in silica, two silicate glasses and As₂Se₃ were a mean of 3.7% from those in X-ray absorption, and mostly too long, which missed our mark of 3%. The measured ions have compensating charges nearby, which these lack, and six are in a glass of another composition.", "known_errors": "Cells scatter by a median 0.14 eV, and in 10 trials another seed's first search moved the stablest energy by a mean of 0.15 eV (each about 6% of a typical one), and at worst by 0.65 eV. In cells four times as large, 9 energies at charge +1 moved by a mean of 0.02 eV (about 1%), 16 at +2 by 0.10 eV (2%), and 10 at higher charges by 0.25 eV (5%), and at worst by 0.53 eV. About a tenth of charged sites have a potential that is centred away from the guest, and can be further off. VASP's r²SCAN, at the same structures, differed from 21 energies of solution by a mean of 0.04 eV (1.5%). A search twice as hard found a site over 0.1 eV lower for 16 of 81 charges, and ended that much higher for 3. Real films have rarer and deeper sites, and other defects, than a few small cells do, and their density may differ.", "film_alone": {"atoms_in_a_cell": {"Si": 40, "O": 70}, "density_g_per_cm3": 2.28, "r²SCAN_permittivity_at_Γ_as_a_median_of_three_cells": {"static": 4.16, "optical": 2.35}, "gap_at_Γ_eV": {"r²SCAN": 4.88, "r²SCAN+rVV10": 4.83, "PBEsol": 4.38, "HSE06": 5.78, "DD-PBE0": 8.06}}, "definitions": "An energy of solution is that of moving one atom from its own crystal (fcc Al, relaxed in each semilocal method on a dense mesh), or from the vacuum, to the lowest site found in a cell. Any electrons go to or from the middle of that method's gap. A real contact sets another Fermi level, and each eV higher adds the charge × 1 eV, so a negative energy needn't mean that the metal dissolves. A charge is the whole cell's, and needn't be the guest's oxidation state. Its images are corrected by Kumagai and Oba's scheme. Charges from 0 to +3 were tried. A learned potential relaxed over 100 starts in a cell, in its voids and its bonds, and at each charge r²SCAN relaxed the lowest few and some others. The guest replaces no atom, so a slow reaction with the film could end lower. A charge has values only if r²SCAN leaves no loose electron, hole or spin in the film in at least half of the cells, though the film's own bonds may take up or give a pair of electrons. A level under 0 or over the gap lies in a band. Two of the film's atoms count as bonded up to 0.33 Å over their covalent radii's sum, unless both are Si, Ge, B or P and they share two or more N, O or C neighbours. A bond is listed as broken or made only if their distance also changes by over 0.5 Å, and a metal's contacts with metals, Si or Ge aren't listed.", "stablest_charge_at_mid-gap": {"r²SCAN": "+1", "r²SCAN+rVV10": "+1", "PBEsol": "+1", "HSE06": "+1", "DD-PBE0": "+1"}, "its_mean_energy_of_solution_eV": {"from_its_crystal": {"r²SCAN": 1.6, "r²SCAN+rVV10": 1.5, "PBEsol": 1.6}, "from_the_free_atom": {"r²SCAN": -1.98, "r²SCAN+rVV10": -2.24, "PBEsol": -2.21, "HSE06": -1.81, "DD-PBE0": -1.95}}, "references'_moments_μB": {"the_free_atom": 1.0}, "mean_charge_levels_over_the_valence_edge_eV": {"r²SCAN": {"+3/+1": 0.19, "+1/0": 2.89}, "r²SCAN+rVV10": {"+3/+1": 0.19, "+1/0": 2.86}, "PBEsol": {"+3/+1": 0.05, "+1/0": 2.83}, "HSE06": {"+3/+1": 0.74, "+1/0": 3.5}, "DD-PBE0": {"+3/+1": 2.0, "+1/0": 4.82}}, "methods_agree_on": {"the_stablest_charge": true, "the_sign_from_its_crystal": true, "the_sign_from_the_free_atom": true}, "by_charge": {"0": {"mean_from_its_crystal_eV": {"r²SCAN": 2.05, "r²SCAN+rVV10": 1.95, "PBEsol": 2.23}, "mean_from_the_free_atom_eV": {"r²SCAN": -1.54, "r²SCAN+rVV10": -1.79, "PBEsol": -1.57, "HSE06": -1.2, "DD-PBE0": -1.16}, "r²SCAN_lowest_sites": {"cell 1": {"film's_bonds_changed": {"broken": {"Si–O": 2}}, "neighbours_Å": "O 1.70, O 1.71, O 1.81, O 1.82", "cell's_moment_μB": 1.0, "guest's_Hirshfeld_moment_μB": 0.02, "highest_filled_level": {"over_the_film's_valence_edge_eV": 2.52, "share_on_the_guest": 0.0}, "lowest_empty_level": {"over_the_film's_valence_edge_eV": 4.3, "share_on_the_guest": 0.0}}, "cell 2": {"film's_bonds_changed": {"broken": {"Si–O": 2}}, "neighbours_Å": "O 1.69, O 1.70, O 1.80, O 1.81", "cell's_moment_μB": 1.0, "guest's_Hirshfeld_moment_μB": 0.02, "highest_filled_level": {"over_the_film's_valence_edge_eV": 2.88, "share_on_the_guest": 0.0}}}}, "+1": {"mean_from_its_crystal_eV": {"r²SCAN": 1.6, "r²SCAN+rVV10": 1.5, "PBEsol": 1.6}, "mean_from_the_free_atom_eV": {"r²SCAN": -1.98, "r²SCAN+rVV10": -2.24, "PBEsol": -2.21, "HSE06": -1.81, "DD-PBE0": -1.95}, "r²SCAN_lowest_sites": {"cell 1": {"charge_correction_in_that_eV": 0.38, "film's_bonds_changed": {"broken": {"Si–O": 1}}, "neighbours_Å": "O 1.69, O 1.90, O 1.94, Si 2.39", "cell's_moment_μB": 0}, "cell 2": {"charge_correction_in_that_eV": 0.4, "film's_bonds_changed": {"broken": {"Si–O": 1}}, "neighbours_Å": "O 1.69, O 1.91, O 1.92, Si 2.40", "cell's_moment_μB": 0}}}, "+2": {"mean_from_its_crystal_eV": {"r²SCAN": 4.2, "r²SCAN+rVV10": 4.06, "PBEsol": 4.14}, "mean_from_the_free_atom_eV": {"r²SCAN": 0.61, "r²SCAN+rVV10": 0.33, "PBEsol": 0.33, "HSE06": 0.7, "DD-PBE0": 0.46}, "r²SCAN_lowest_sites": {"cell 1": {"charge_correction_in_that_eV": 1.53, "film's_bonds_changed": "none", "neighbours_Å": "O 1.91, O 1.97, O 1.98, O 2.02", "cell's_moment_μB": 1.0, "guest's_Hirshfeld_moment_μB": 0.56, "highest_filled_level": {"over_the_film's_valence_edge_eV": -0.01, "share_on_the_guest": 0.55}, "lowest_empty_level": {"over_the_film's_valence_edge_eV": 2.08, "share_on_the_guest": 0.42}, "atoms_within_3.6_Å_of_the_guest_xyz": "O -1.05 1.02 -1.22; O 0.14 -1.59 -1.16; O 1.53 1.26 -0.08; O 1.15 -1.32 1.00; Si 0.89 -2.64 -0.01; Si -2.26 1.97 -0.43; Si 2.39 1.40 1.44; Si -0.55 1.28 -2.86; O -0.89 1.56 2.67; Si 2.38 -0.81 2.06; Si 1.84 2.40 -1.33; O 0.92 1.93 -2.57; Si -0.31 -1.78 -2.84; O -0.43 -0.25 -3.36; Si -2.28 1.88 1.90"}, "cell 2": {"charge_correction_in_that_eV": 1.52, "film's_bonds_changed": "none", "neighbours_Å": "O 1.87, O 1.89, O 1.92", "cell's_moment_μB": 1.0, "guest's_Hirshfeld_moment_μB": 0.7, "highest_filled_level": {"over_the_film's_valence_edge_eV": -0.92, "share_on_the_guest": 0.69}, "lowest_empty_level": {"over_the_film's_valence_edge_eV": 1.51, "share_on_the_guest": 0.61}}}}}, "run_times": ["the guest's starting places, by geometry alone, 2 runs: 8 s each on 4 vCPUs (AMD EPYC).", "relaxations with a learned potential, and not DFT, 16 runs (111 atoms): 5 to 22 s each on one shared H100.", "relaxations at each charge, in r²SCAN at the searches' cutoff, in our DFT code, 2 runs (111 atoms): 1,657 to 1,859 s each on 8 vCPUs (AMD EPYC, Intel Xeon).", "single points in r²SCAN, then r²SCAN+rVV10, then PBEsol, with the search for lower states, in our DFT code, 10 runs (110 to 111 atoms): 52 to 237 s each on 8 vCPUs (AMD EPYC, Intel Xeon).", "single points in HSE06, then DD-PBE0, with the search for lower states, in our DFT code, 10 runs (110 to 111 atoms): 13 to 25 s each on one H200.", "relaxations at each charge, in r²SCAN at the searches' cutoff, in our DFT code, 2 runs (111 atoms): 351 to 385 s each on 4 vCPUs (AMD EPYC).", "relaxations of the film with the guest taken out, in r²SCAN at the searches' cutoff, in our DFT code, 2 runs (110 atoms): 315 to 364 s each on 4 vCPUs (AMD EPYC).", "single points in r²SCAN, with the search for lower states, in our DFT code (110 atoms): 84 s on 8 vCPUs (AMD EPYC).", "the free atom in r²SCAN, in our DFT code (1 atoms): 227 s on 8 vCPUs (AMD EPYC).", "the free atom in r²SCAN+rVV10, in our DFT code (1 atoms): 298 s on 8 vCPUs (AMD EPYC).", "the free atom in PBEsol, in our DFT code (1 atoms): 52 s on 8 vCPUs (AMD EPYC).", "the free atom in HSE06, in our DFT code (1 atoms): 107 s on 8 vCPUs (AMD EPYC).", "the free atom in DD-PBE0, in our DFT code (1 atoms): 127 s on 8 vCPUs (AMD EPYC).", "the guest's own crystal, relaxed in r²SCAN, in our DFT code (1 atoms): 9 s on 8 vCPUs (AMD EPYC).", "the guest's own crystal, relaxed in r²SCAN+rVV10, in our DFT code (1 atoms): 8 s on 8 vCPUs (AMD EPYC).", "the guest's own crystal, relaxed in PBEsol, in our DFT code (1 atoms): 6 s on 8 vCPUs (AMD EPYC)."]}